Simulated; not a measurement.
{"formula": "C15H8F2O", "space_group": "Pmn2_1", "property": "band gap", "method": {"name": "HSE06, without phonons or spin–orbit coupling, but for the values that name the coupling", "program": "dft", "known_error": ""}, "notes": ["Coordinates of k are in the reciprocal axes of the conventional cell."], "structure": {"cell": {"a": 24.666, "b": 3.718, "c": 5.974}, "sites": [["C", "2a", 0, 0.1374, 0], ["C", "4b", 0.0278, 0.9868, 0.1842], ["C", "4b", 0.0781, 0.8879, 0.2871], ["C", "4b", 0.0807, 0.7297, 0.4997], ["C", "4b", 0.1262, 0.9531, 0.168], ["C", "4b", 0.1305, 0.6371, 0.5904], ["C", "4b", 0.1769, 0.7031, 0.4668], ["C", "4b", 0.1761, 0.8604, 0.2567], ["H", "4b", 0.0443, 0.6752, 0.5944], ["H", "4b", 0.1236, 0.0764, 0.0041], ["H", "4b", 0.1335, 0.5123, 0.7536], ["H", "4b", 0.2136, 0.9076, 0.1675], ["O", "2a", 0, 0.2857, 0.817], ["F", "4b", 0.2251, 0.6077, 0.5549]], "relaxed_in": "r²SCAN+rVV10", "starting_structure": "a measured one from the Crystallography Open Database"}, "values": {"band_gap_eV": 3.61, "gap_type": "indirect", "valence_top_at": "Γ", "conduction_bottom_at": "zone-boundary point k = (0.5, 0.5, 0.5)", "least_direct_gap_eV": 3.78, "least_direct_gap_at": "Γ", "band_gap_with_spin_orbit_eV": 3.61}, "ground_state": {"method": "r²SCAN+rVV10", "program": "dft", "energy_above_hull_meV_per_atom": 326, "band_gap_eV": 2.73, "magnetic_order": "none"}, "notes_on_the_results": {"notes": ["Spin–orbit coupling doesn't change the gap in r²SCAN on this structure, and so is taken not to change HSE06's."]}, "run_times": {"this_property": ["HSE06 single point with band energies (52 atoms, 24 k-points, bands at 4 k-points): 30 s on 32 vCPUs (AMD EPYC).", "r²SCAN single point (52 atoms, 20 k-points): 22 s on 4 vCPUs (AMD EPYC).", "r²SCAN single point (52 atoms, 80 k-points): 17 s on 16 vCPUs (AMD EPYC).", "r²SCAN single point with band energies, 2 runs (52 atoms, 20 k-points): 21 s (bands at 53 k-points) and 21 s (bands at 33 k-points) on 16 vCPUs (AMD EPYC).", "r²SCAN+SOC single point with band energies (52 atoms, 20 k-points, with a search for the band edges over many further k-points): 1.9 min on 16 vCPUs (AMD EPYC).", "Together these used 64 vCPU-minutes.", "Of these, the runs added for a study of the band edges with spin–orbit coupling (methods run: r²SCAN, r²SCAN+SOC) used 48 vCPU-minutes.", "A calculation may also rest on runs that weren't added for it."]}}